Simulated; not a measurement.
{"conductor": "RuAl (CsCl type)", "grain_boundary": "asymmetric 48.2° boundary (5 -7 1)/(-1 -1 1) (Σ15)", "series": ["Asymmetric high-angle grain boundaries in RuAl (CsCl type)", "The asymmetric 48.2° boundary (5 -7 1)/(-1 -1 1) (Σ15) in cubic conductors"], "method_of_the_energies": "Plane-wave PAW DFT in our DFT code, at 0 K, without vibrations or spin–orbit coupling. The periodic cell has 176 atoms, and two boundaries about 15 Å apart, which an inversion makes alike. r²SCAN relaxed its atoms (to 0.015 eV/Å, on a coarser mesh, and without the program's test for saddles) and its third vector. The energies are single points on a mesh of 28 k-points in the whole zone, in a single layer along the normal, with a Gaussian smearing of 0.15 eV extrapolated to none, and with the search for lower electronic states on. Those in PBEsol and RPBE are on r²SCAN's structures, scaled evenly to each method's own bulk volume. The plane waves fade out smoothly around 450 eV in r²SCAN, 450 eV in PBEsol and 450 eV in RPBE. The boundary's energy is the excess over the perfect crystal, on the same k-points in the plane, so that much of their error cancels.", "method_of_the_resistance": "Landauer transmission at zero bias between two semi-infinite perfect crystals, from plane-wave PAW DFT in our DFT code, in r²SCAN, PBEsol and LAK (the meta-GGA of Lebeda, Aschebrock and Kümmel), all on one structure. The junction's potential comes from a slab of 263 atoms, with about 15 Å or more of each crystal, k-points that span 38 Å or more, a Gaussian smearing of 0.1 eV and no search for lower electronic states. Each crystal's potential comes from a bulk run of its own. The plane waves fade out smoothly around 450 eV in r²SCAN, 360 eV in PBEsol and 570 eV in LAK. The conductance per area, G, is averaged over the electrons' energies at 300 K, with the atoms at rest, and is summed over 72 inequivalent k-points in r²SCAN, on a fixed mesh of 14×10. With G₁ and G₂ the perfect crystals' ballistic conductances, the specific resistance is 1/G − (1/G₁ + 1/G₂)/2, a formula that takes the arriving electrons' directions to be randomised. 1 fΩ m² is 10⁻¹⁵ Ω m². The junction is one boundary of the periodic cell, cut midway to the next on each side, and not relaxed again. The program's second, refined self-consistent run was left out.", "structure_found_by": "Learned potentials only proposed the structures. 4 independent searches, and one more from their best, made 21,126 trials on the learned NEP89 and PET-MAD-XS, many with annealing, that varied the grains' slide and the boundary's number of atoms, and exchanged unlike atoms, at the crystal's own composition. The learned PET-MAD ranked the best, and another learned potential annealed the lowest again. r²SCAN relaxed 15 candidates, and this is the lowest that ended soundly, as the relaxation's mesh ranked them. No larger repeat was tried, and the search kept the boundary to a layer about 10 Å thick.", "tests": "These tests began from our usual meshes, which have a single layer of k-points along the normal. We tested one randomly drawn high-angle boundary in each of nine conductors, in r²SCAN. Grains about 1.7 times as thick changed the energy by at most 3%. Outside MoSi2, they changed the resistance by 4% in Cu and by under 2% in the rest. In six, 18 Å of each crystal in place of 11, and a finer sum over k-points, each changed the resistance by under 1%. MoSi2's changed by 7% with a longer slab and by 2% with a finer sum. Searches twice as long, from other seeds, changed the energy by at most 1.9% for eight boundaries in elemental metals and eight in compounds, but two of their resistances by 5 and 9%. For one boundary each in CoAl, RhAl, IrAl, NiSi and NiSi2, 22 Å of each crystal in place of 15 changed the resistance by at most 0.4%, though a crystal's potential had strayed by up to 0.5 eV. On 15 ordered grain boundaries in 11 conductors, 25 Å of each crystal in the slab changed the resistance by at most 0.5%. As a second code, SIESTA with TBtrans repeated 21 of our smaller general boundaries and faults in PBEsol, on the same structures and by the same formula. Of those, 9 had guests, and all were drawn at random. Our DFT code's whole resistance differed from SIESTA's by a median 0.9%, and by at most 19%.", "lab_check": "We found no usable measurement of the resistance of a boundary or fault in such a compound. On elemental metals' clean boundaries this method missed its lab check, as in earlier studies, since real polycrystals resisted up to several times as much. These energies haven't been compared with measurements.", "geometry": {"chosen": "At random, from the boundaries with unlike planes on the two sides that fit a small periodic cell, are turned by over 15° and lie over 10° from a symmetric one, leaving out those near Σ3 to Σ11. It stands for a general boundary, but isn't a draw from a real film's.", "lower grain": {"plane": "(5 -7 1)", "along_x": "[-1 -1 -2]"}, "upper grain": {"plane": "(-1 -1 1)", "along_x": "[-1 -1 -2]"}, "disorientation_deg": 48.2, "that_smallest_equivalent_rotation's_axis_from_the_boundary's_normal_deg": 39, "sigma": 15, "largest_strain_of_either_grain_in_the_plane_percent": 0.0, "r²SCAN_lattice_constants_A": [2.983, 2.983, 2.983]}, "doubts": ["Some of these results are doubtful; see the notes after them."], "energy_J_m2": {"r²SCAN": 1.72, "PBEsol": 1.73, "RPBE": 1.54}, "resistance": {"r²SCAN": {"specific_resistance_fOhm_m2": 1.45, "conductance_per_fOhm_m2": 0.4589, "perfect_crystal's_ballistic_conductance_per_fOhm_m2": {"lower grain": 1.36, "upper grain": 1.39}, "percent_of_channels_reflected": {"lower grain": 66.2, "upper grain": 67.0}, "percent_that_must_reflect_for_want_of_a_channel_at_the_same_wavevector_of_this_cell": {"lower grain": 3.0, "upper grain": 6.0}, "change_in_the_resistance_on_every_other_k_point_percent": -0.5}, "PBEsol": {"specific_resistance_fOhm_m2": 1.35, "conductance_per_fOhm_m2": 0.4807, "perfect_crystal's_ballistic_conductance_per_fOhm_m2": {"lower grain": 1.36, "upper grain": 1.39}, "percent_of_channels_reflected": {"lower grain": 64.7, "upper grain": 65.5}, "percent_that_must_reflect_for_want_of_a_channel_at_the_same_wavevector_of_this_cell": {"lower grain": 4.0, "upper grain": 6.0}, "change_in_the_resistance_on_every_other_k_point_percent": -0.1}, "LAK": {"specific_resistance_fOhm_m2": 1.58, "conductance_per_fOhm_m2": 0.4317, "perfect_crystal's_ballistic_conductance_per_fOhm_m2": {"lower grain": 1.35, "upper grain": 1.38}, "percent_of_channels_reflected": {"lower grain": 68.0, "upper grain": 68.8}, "percent_that_must_reflect_for_want_of_a_channel_at_the_same_wavevector_of_this_cell": {"lower grain": 3.0, "upper grain": 6.0}, "change_in_the_resistance_on_every_other_k_point_percent": -1.4}}, "its_range_across_methods_as_percent_of_their_mean": 15.7, "resistivity_that_one_such_boundary_across_a_line_every_10_nm_would_add_uOhm_cm": {"r²SCAN": 14.5, "PBEsol": 13.5, "LAK": 15.8}, "resistance_over_that_of_a_wall_that_scatters_every_electron_at_random": {"r²SCAN": 2.0, "PBEsol": 1.9, "LAK": 2.2}, "copper_by_the_same_methods": {"of": "the same boundary", "specific_resistance_fOhm_m2": {"r²SCAN": 0.229, "PBEsol": 0.229, "LAK": 0.236}, "this_one's_over_that": {"r²SCAN": 6.3, "PBEsol": 5.9, "LAK": 6.7}}, "another_form_of_this_boundary": {"about": "In r²SCAN, the next form, as the relaxation's mesh ranked them.", "energy_J_m2": 1.73, "specific_resistance_fOhm_m2": 1.35}, "the_boundary": {"about": "In r²SCAN, against the perfect crystal with as many atoms. An atom is disturbed if its dozen or so nearest neighbours lie, as a root mean square, over 0.26 Å from their places on either side, where one of the wrong element counts as missing.", "repeat's_area_A2": 77.1, "excess_volume_A3_per_A2": 0.31, "disturbed_atoms_per_nm2": 36.3, "thickness_of_their_layer_A": 5.3, "change_in_pairs_within_2.78_A_per_nm2": {"Al–Al": 10.4, "Al–Ru": -31.1, "Ru–Ru": 7.8}, "shortest_distances_A": {"Al–Al": {"here": 2.57, "in_the_bulk": 2.98}, "Al–Ru": {"here": 2.33, "in_the_bulk": 2.58}, "Ru–Ru": {"here": 2.36, "in_the_bulk": 2.98}}, "roomiest_hole's_distance_to_its_atoms_A": {"here": 2.12, "in_the_bulk": 1.67}}, "structure": {"repeat_in_the_plane_A": [[7.3069, 0.0, 0.0], [3.6535, 10.5466, 0.0]], "lower_crystal": {"fills_the_heights_below_A": -0.086, "vectors_A": [[-7.3069, 0.0, 0.0], [3.6534, -10.5466, 0.0], [-2.4356, -1.6875, 0.3445]], "atoms_A": [["Ru", 6.089, -0.844, 0.172], ["Al", 3.653, 0.0, 0.0]]}, "atoms_between_A": [["Al", 3.653, 0.0, 0.0], ["Ru", 9.757, 9.714, 0.149], ["Al", 4.893, 8.85, 0.305], ["Ru", 7.335, 8.023, 0.473], ["Al", 9.768, 7.172, 0.663], ["Ru", 4.893, 6.327, 0.82], ["Al", 7.314, 5.474, 1.026], ["Ru", 2.438, 4.628, 1.21], ["Al", 4.85, 3.791, 1.431], ["Ru", 7.298, 2.94, 1.578], ["Al", 2.417, 2.112, 1.801], ["Ru", 4.854, 1.276, 1.915], ["Al", 7.296, 0.456, 2.124], ["Ru", 6.057, 10.123, 2.247], ["Al", 8.535, 9.308, 2.377], ["Ru", 3.681, 8.479, 2.534], ["Al", 6.096, 7.579, 2.684], ["Ru", 8.529, 6.752, 2.871], ["Al", 3.686, 5.928, 3.015], ["Ru", 6.098, 5.045, 3.279], ["Al", 8.515, 4.196, 3.412], ["Ru", 3.646, 3.389, 3.76], ["Al", 6.084, 2.537, 3.822], ["Al", 3.577, 0.824, 4.098], ["Ru", 1.2, 1.707, 4.13], ["Ru", 6.053, 0.051, 4.35], ["Al", 4.833, 9.749, 4.565], ["Ru", 7.271, 8.87, 4.572], ["Al", 9.758, 8.039, 4.628], ["Ru", 4.885, 7.197, 4.916], ["Al", 7.315, 6.348, 5.076], ["Ru", 2.414, 5.475, 5.252], ["Al", 4.916, 4.69, 5.527], ["Ru", 7.345, 3.83, 5.775], ["Al", 2.404, 2.968, 6.042], ["Ru", 4.719, 2.005, 6.091], ["Al", 7.235, 1.185, 6.365], ["Al", 8.362, 10.067, 6.409], ["Ru", 3.457, 9.193, 6.741], ["Al", 6.153, 8.425, 6.748], ["Ru", 8.685, 7.638, 6.845], ["Al", 3.784, 6.718, 6.984], ["Ru", 2.352, 0.512, 7.043], ["Ru", 6.292, 5.893, 7.365], ["Ru", 1.881, 4.984, 7.685], ["Ru", 5.903, 3.158, 7.779], ["Al", 0.97, 2.754, 8.474], ["Al", 4.533, 0.851, 8.598], ["Al", 4.376, 4.902, 8.714], ["Al", 4.694, 9.208, 8.762], ["Al", 8.094, 6.83, 8.954], ["Ru", 7.01, 0.716, 9.145], ["Ru", 7.111, 9.096, 9.169], ["Ru", 3.276, 2.827, 9.266], ["Ru", 3.306, 7.071, 9.358], ["Ru", 6.922, 4.771, 9.633], ["Al", 2.135, 0.699, 10.197], ["Al", 9.467, 9.161, 10.277], ["Al", 5.77, 7.036, 10.335], ["Al", 5.71, 2.712, 10.349], ["Al", 2.118, 4.909, 10.367], ["Ru", 4.544, 0.663, 11.072], ["Ru", 8.208, 2.786, 11.094], ["Ru", 4.579, 9.152, 11.139], ["Ru", 4.561, 4.93, 11.181], ["Ru", 8.21, 7.046, 11.275], ["Al", 6.988, 0.702, 11.939], ["Al", 3.33, 2.794, 11.956], ["Al", 6.992, 9.151, 11.97], ["Al", 3.368, 7.037, 12.027], ["Al", 7.003, 4.913, 12.153], ["Ru", 2.115, 0.704, 12.832], ["Ru", 9.437, 9.141, 12.862], ["Ru", 5.763, 2.793, 12.879], ["Ru", 5.783, 7.041, 12.904], ["Ru", 2.141, 4.908, 12.909], ["Al", 4.545, 0.695, 13.679], ["Al", 8.206, 2.801, 13.718], ["Al", 4.557, 9.146, 13.736], ["Al", 4.576, 4.916, 13.768], ["Al", 8.219, 7.019, 13.809], ["Ru", 6.987, 0.702, 14.573], ["Ru", 6.997, 9.14, 14.573], ["Ru", 3.336, 2.806, 14.593], ["Ru", 3.35, 7.022, 14.616], ["Ru", 7.004, 4.904, 14.667], ["Al", 2.108, 0.699, 15.426], ["Al", 9.428, 9.131, 15.443], ["Al", 5.777, 2.806, 15.463], ["Al", 5.779, 7.028, 15.483], ["Al", 2.138, 4.913, 15.499]], "upper_crystal": {"fills_the_heights_above_A": 15.893, "vectors_A": [[0.0, 4.2186, 0.0], [-3.6535, -2.1093, 0.0], [1.2178, 2.1093, 1.7223]], "atoms_A": [["Ru", 8.212, 2.806, 16.324], ["Al", 5.777, 2.806, 15.463]]}}, "notes_on_the_results": {"doubts": ["In r²SCAN another form, within 0.01 J/m² of this one, resists 7% less."]}, "run_times": ["r²SCAN relaxation of the bulk, in our DFT code (2 atoms): 8 s on 16 vCPUs (AMD EPYC).", "search for the boundary's low forms, on the learned potentials NEP89, PET-MAD-XS and PET-MAD, 5 runs: 5,445 to 5,482 s each on 32 vCPUs (AMD EPYC).", "anneals by molecular dynamics, and relaxations with a learned potential, and not DFT, 3 runs (172 to 178 atoms): 327 to 348 s each on one shared H100.", "r²SCAN relaxation of a form of the boundary, in our DFT code, 15 runs (172 to 178 atoms): 78 to 290 s each on 16 vCPUs (AMD EPYC, Intel Xeon, Intel Xeon 6975P-C, Intel Xeon Platinum 8488C).", "r²SCAN single points of the grains' perfect crystals, in our DFT code, 2 runs (2 atoms): 6 to 71 s each on 16 vCPUs (AMD EPYC, AMD EPYC 9755).", "r²SCAN single point of the bicrystal, in our DFT code, 2 runs (176 atoms): 6,785 to 20,963 s each on 16 vCPUs (AMD EPYC 9755, Intel Xeon).", "PBEsol relaxation of the bulk, in our DFT code (2 atoms): 6 s on 16 vCPUs (AMD EPYC).", "PBEsol single point of the bicrystal, in our DFT code (176 atoms): 1,347 s on 16 vCPUs (Intel Xeon 6975P-C).", "PBEsol single points of the grains' perfect crystals, in our DFT code (2 atoms): 54 s on 16 vCPUs (Intel Xeon).", "RPBE relaxation of the bulk, in our DFT code (2 atoms): 6 s on 16 vCPUs (AMD EPYC).", "RPBE single point of the bicrystal, in our DFT code (176 atoms): 1,557 s on 16 vCPUs (Intel Xeon 6975P-C).", "RPBE single points of the grains' perfect crystals, in our DFT code (2 atoms): 109 s on 16 vCPUs (Intel Xeon).", "r²SCAN transmission in our DFT code, 2 runs (263 atoms): 1,812 to 3,700 s each on 32 vCPUs (AMD EPYC, Intel Xeon).", "PBEsol transmission in our DFT code (263 atoms): 1,639 s on 32 vCPUs (AMD EPYC).", "LAK transmission in our DFT code (263 atoms): 14,878 s on 32 vCPUs (Intel Xeon)."]}